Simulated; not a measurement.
{"formula": "MnNiGa2", "space_group": "P4/mmm", "property": "electric field gradients and quadrupole couplings", "method": {"name": "r²SCAN", "program": "our DFT code", "known_error": "In our tests on 74 crystals, none a known magnet or with a U, 83 quadrupole couplings lay typically 10% from the measured ones, but small ones can be far off, and in four salts with nearly degenerate d orbitals Fe's Mössbauer splittings were mostly 1.6 to 3 times too large."}, "notes": ["The gradients are for atoms at rest. Vzz is the tensor's principal value of largest size. A coupling is the size of eQVzz/h, for the isotope's tabulated quadrupole moment Q (Stone, IAEA, INDC(NDS)-0833, 2021).", "The gradient at Ni is less sure than the known error says. In our repeats of gradients over 0.3 × 10²¹ V/m² that passed our other checks, our DFT code's and VASP's sizes differed by over a quarter at 17 of 48 sites of Ni and 12 of 44 of Ir, against 4% of all others.", "The gradients are those of the magnetic state, whose order, uneven filling of the orbitals or slight distortion can give a site a gradient or an asymmetry that the structure's symmetry forbids. Where it makes a site's atoms differ, the largest is given. An NQR line leaves out the hyperfine field of that order, which would split it.", "The remaining notes are on the crystal's structure and ground state.", "r²SCAN can give a metal moments that are too large, or that the real one lacks, and can choose the wrong order."], "caution": "Some of these results are doubtful; see the notes after them.", "values": {"sites": {"Mn": {"Vzz_1e21_V_per_m2": 5.05, "asymmetry": 0.0, "isotope": "55Mn", "quadrupole_coupling_size_MHz": 40.3, "highest_NQR_line_MHz": 12.1}, "Ni": {"Vzz_1e21_V_per_m2": 1.71, "asymmetry": 0.0, "isotope": "61Ni", "quadrupole_coupling_size_MHz": 6.71, "highest_NQR_line_MHz": 3.35}, "Ga": {"Vzz_1e21_V_per_m2": -2.45, "asymmetry": 0.0, "Vzz_axis": "along c", "isotope": "69Ga", "quadrupole_coupling_size_MHz": 10.1, "highest_NQR_line_MHz": 5.07}}}, "structure": {"cell": {"a": 2.775, "c": 6.706}, "sites": [["Mn", "1a", 0, 0, 0], ["Ni", "1b", 0, 0, 0.5], ["Ga", "2h", 0.5, 0.5, 0.2693]], "relaxed_in": "r²SCAN", "starting_structure": "a calculated one from the Alexandria database"}, "ground_state": {"method": "r²SCAN", "program": "our DFT code", "energy_above_hull_meV_per_atom": 62, "magnetic_order": "ferromagnetic"}, "notes_on_the_results": {"notes": ["By Löwdin's projections, Ga's p orbital along the axis of Vzz holds 0.91 electrons, and the two across it 0.81 each on average. These counts move charge from anions to cations, so they compare only between sites with like neighbours, and to about 0.03 electron. In our tests an imbalance of under 0.2 electron followed the gradient poorly.", "At Mn and Ni, a coarser mesh of k-points may change the gradient by up to a quarter, or by 0.04 × 10²¹ V/m² where it is small."]}, "run_times": {"this_property": ["Our DFT code, r²SCAN single point with electric field gradients, 2 runs (4 atoms, spin-polarised): 24 s (7,500 k-points) and 70 s (19,200 k-points) on 16 vCPUs (AMD EPYC).", "Our DFT code, r²SCAN single point (4 atoms, 4,056 k-points, spin-polarised): 89 s on 4 vCPUs (AMD EPYC).", "Together these used 31 vCPU-minutes."]}}